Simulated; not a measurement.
{"subject": "A step of wet etching: the Ga–P bond of Ga(OH)₂(H₂O)–PH₂, attacked in water by H₃PO₄, with 6 further water molecules", "context": "The cluster is a free molecule that stands for one site of GaP, with no lattice to hold it. A metal starts with at most four neighbours here, fewer than it has in many solids, and so may react far more easily than its film. Its levels include its uptake of water, which is taken to be fast, so they aren't like for like with a nonmetal's. It can take up only the case's own few waters, which it shares with any second metal, so it may still have too few. The etchant is met in hot phosphoric acid. Clusters and etchants are crossed systematically, so this needn't be a workable etch, and one step's rate isn't a film's etch rate.", "cluster_smiles": "[OH][Ga:1]([OH])(<-[OH2])[PH2:2]", "etchant_smiles": "[OH:3]P(O)(O)=O", "numbered_atoms": "1 is the centre, 2 leaves it, and 3 or an atom like it attacks. Protons on N, O, S and halogens are free to move, so the names are of the starting forms.", "total_charge": 0, "method": {"search": "A learned potential (OrbMol-v2), with a correction for the solvent that we fitted to DFT, searched at random for the complexes, intermediates and saddles, with protons passing directly or by way of the other molecules. It kept only paths on which the named etchant breaks the named bond, though a water may bind the centre too, and which leave the cluster's other bonds whole. So an attack by another of the molecules, on another bond or on a capping group may be faster. Most of that search ran on a quicker network that we taught to copy the potential, which then refined the lowest. A second search tried more of the waters on each metal, and other ways of sharing them and their protons, at the minima and saddles of the likelier paths, and a third did so again at those that then seemed to decide the barrier. DFT converged those that seemed clearly lower, and ωB97M-V chose among them. B3LYP-D4 binds each of a metal's ligands about 10 kJ/mol more weakly than ωB97M-V. That, and its liking for H₃O⁺, were then allowed for in choosing those forms, the paths and the side wells. All structures are closed shells, so no path by way of radicals, or of the solid's own electrons and holes, was searched.", "structures_and_vibrations": "B3LYP-D4 in PySCF, in a C-PCM continuum of water with SMD's radii (but at least 2 Å for metals), then converged the lowest candidates, followed each saddle downhill to both its ends by relaxations in short steps, and gave the vibrations, by differences of its forces. Its basis is def2-SVP on H to F, and def2-TZVP on heavier atoms without the main groups' f functions, with diffuse functions on N, chalcogens and halogens. Every structure, vibration and energy here is from DFT or beyond. ", "energies": "Final energies are single points by PySCF, in the def2-TZVPD basis with density fitting, in SMD's continuum of water at 25 °C, with SMD18's radii for Br and I and at least 2 Å for each metal. Elements past Kr have def2's scalar-relativistic core potentials, and there is no other relativity, no spin–orbit coupling and no counterpoise correction. The second continuum is C-PCM, with 1.2 times the van der Waals radii (1.32 Å for H, and at least 2.4 Å for metals) and no surface tensions. The values in a vacuum are on the same structures. There most ions with two or more negative charges don't bind their last electrons, which only the basis holds in. CCSD(T) is a composite estimate of its basis limit in a vacuum, with ωB97M-V's solvation energy added: Hartree–Fock in quadruple zeta, MP2's correlation extrapolated from triple and quadruple zeta (both by PySCF), and Psi4's DLPNO-CCSD(T) less its local MP2 in triple zeta, with its normal cut-offs, but for a tight one on pairs and looser ones on triples. The bases are jun-cc-pV(n+d)Z for H, B to F and Al to Cl, cc-pwCVnZ for the d block, and aug-cc-pwCVnZ less its highest diffuse shell for the heavier p block, with core potentials from Cu on. The d block's outer cores and the heavier p block's d shells are correlated, and other cores are frozen. On 14 small reactions of ours, the local approximation was 0.014 eV (0.6% of their mean size) from canonical CCSD(T) on average, and at most 0.04 eV (3%), and bound every complex a little too weakly.", "charges_and_bond_orders": "Charges, Wiberg's bond orders (both in intrinsic atomic orbitals) and frontier levels are ωB97M-V's in SMD. Atoms are numbered by their lines in that point's own structure, and angles are in degrees.", "free_energies": "A free energy adds to each method's energy the zero-point and thermal terms of a rigid rotor and harmonic oscillator, with Grimme's free-rotor entropy for soft modes, at 1 mol/L. Each state is the lowest arrangement that was found for it, with no symmetry number or entropy of conformers, so values are for one bond. Changes of conformer and of hydrogen bonds, the moves of protons away from an intermediate's centre or within the reactants' and products' complexes, and a metal's uptake of water are all taken to be fast.", "barriers_and_rates": "The barrier is the largest rise in free energy along the path, from the separate reactants, their complex, or any intermediate that is reached before that rise's top. B3LYP-D4, with estimated thermal terms, judges which minima off the path are so reached. But where such a minimum seemed deep enough to raise the barrier, and its way in lay within about 30 kJ/mol of that top, ωB97M-V at 25 °C settles it for all methods. Every method's barrier is along the path that is lowest by ωB97M-V, which needn't be its own lowest. Rates are Eyring's, with no tunnelling or recrossing. The continuum is that of pure water at 25 °C at every temperature, which is a rough stand-in for a hot or concentrated bath, and its own entropy is counted in the energy. Bringing molecules together costs a gas's entropy here, so a barrier from the separate reactants probably grows too fast with temperature, by roughly 15 kJ/mol in 100 K, and these rates give no reliable activation energy."}, "known_errors": "These calculations missed their check against measurements, in every method. On 31 measured rates of molecules in water, ωB97M-V's barriers are 13 kJ/mol (17%) off on average, which is over a hundredfold in rate. It orders 49 of 53 clearly different pairs of molecules' rates rightly, but its differences are about as far off as the measured ones are large. Against 19 etch rates of Si, Ge and their compounds, each taken as one site's barrier, it's 27 kJ/mol (30%) off, and orders only 16 of 21 clear pairs rightly, so it doesn't predict selectivities. Its 22 activation energies are 30 kJ/mol (51%) too low on average. No molecule tested an oxidation, fluoride's attack on Si, or any bond of Si or Ge but Si–O, and nothing tested HfO₂, ZrO₂, a low-k film or any III–V compound but AlN. For metals, ωB97M-V's barriers are 15 kJ/mol (29%) too low on average for eight exchanges on dissolved Al and Ga. Against nine etch rates of metals' oxides they are 44 (54%) too low, and order only 8 of 14 clear pairs rightly. In our own tests, three new searches in place of the one, with an earlier and less thorough way of following them up, moved 102 barriers by 4 kJ/mol (6%) on average, 13 of them by over 10, and by at most 26. Converging and vibrating the structures again in a triple-zeta basis on every atom moved 21 smaller cases' barriers by 1.2 kJ/mol (1.4%) on average, and by at most 4. The forces leave out the grid's response. Adding it, on a finer grid, moved 34 structures' free energies by 0.3 kJ/mol on average (0.4% of a typical barrier), and by at most 3.", "separate_reactants": {"about": "The zero of every level is the cluster alone at 1 mol/L, and the etchant together with its waters at 1 mol/L, each in the continuum. Its metal has taken up no more water there, so the other levels include any that it then binds.", "cluster": {"centre": "Ga2", "centre's_charge": 1.12, "centre's_neighbours": [{"atoms": "Ga2–P5", "group": "PH₂, which leaves", "length_ang": 2.334, "bond_order": 0.93, "charge": -0.23}, {"atoms": "Ga2–O1", "group": "OH", "length_ang": 1.851, "bond_order": 0.69, "charge": -0.94, "hydrogen_bonds_accepted": 0, "angle_from_the_leaving_atom": 122}, {"atoms": "Ga2–O3", "group": "OH", "length_ang": 1.849, "bond_order": 0.69, "charge": -0.94, "hydrogen_bonds_accepted": 0, "angle_from_the_leaving_atom": 123}, {"atoms": "Ga2–O4", "group": "OH₂", "length_ang": 2.085, "bond_order": 0.33, "charge": -0.68, "hydrogen_bonds_accepted": 0, "angle_from_the_leaving_atom": 106}], "highest_filled_eV": -9.185, "lowest_empty_eV": 0.52}, "etchant_with_its_waters": {"molecules": "H₃PO₄ + 6 H₂O", "highest_filled_eV": -11.023}}, "mechanism": "binding first: the metal takes a new group, beside its waters or in place of one, and the bond breaks afterwards", "lowest_path_found": [{"point": "the reactants' complex", "molecules": "GaH₇PO₃⁺ + H₂PO₄⁻ + 6 H₂O", "free_energy_at_25_C_kJ_per_mol": {"ωB97M-V": -21.6, "PBE0-D3(BJ)": -30.3, "r²SCAN-D4": -30.8, "LC-ωPBE-D3(BJ)": -22.3, "ωB97M-V in C-PCM": -23.5}, "energy_without_thermal_terms_by_ωB97M-V_kJ_per_mol": -93.9, "centre": "Ga2", "centre's_charge": 1.14, "centre's_neighbours": [{"atoms": "Ga2–P5", "group": "PH₂, which leaves", "length_ang": 2.324, "bond_order": 0.98, "charge": -0.2}, {"atoms": "Ga2–O1", "group": "OH₂", "length_ang": 1.936, "bond_order": 0.48, "charge": -0.73, "hydrogen_bonds_accepted": 0, "angle_from_the_leaving_atom": 112}, {"atoms": "Ga2–O3", "group": "OH", "length_ang": 1.856, "bond_order": 0.66, "charge": -0.86, "hydrogen_bonds_accepted": 1, "angle_from_the_leaving_atom": 123}, {"atoms": "Ga2–O4", "group": "OH₂", "length_ang": 1.95, "bond_order": 0.46, "charge": -0.72, "hydrogen_bonds_accepted": 0, "angle_from_the_leaving_atom": 113}]}, {"point": "saddle 1", "what": "Between the two ends of its descents, Ga2–O9 forms.", "unstable_mode_per_cm": "44i", "that_mode_mostly_changes": ["Ga2–O9"], "free_energy_at_25_C_kJ_per_mol": {"ωB97M-V": 3.5, "PBE0-D3(BJ)": 3.3, "r²SCAN-D4": -0.8, "LC-ωPBE-D3(BJ)": 6.1, "ωB97M-V in C-PCM": 2.1}, "energy_without_thermal_terms_by_ωB97M-V_kJ_per_mol": -76.2, "centre": "Ga2", "centre's_charge": 1.06, "centre's_neighbours": [{"atoms": "Ga2–P5", "group": "PH₂, which leaves", "length_ang": 2.321, "bond_order": 0.98, "charge": -0.19}, {"atoms": "Ga2–O1", "group": "OH", "length_ang": 1.862, "bond_order": 0.63, "charge": -0.84, "hydrogen_bonds_accepted": 2, "angle_from_the_leaving_atom": 129}, {"atoms": "Ga2–O4", "group": "OH₂", "length_ang": 1.998, "bond_order": 0.43, "charge": -0.72, "hydrogen_bonds_accepted": 0, "angle_from_the_leaving_atom": 105}, {"atoms": "Ga2–O9", "group": "O(P)", "length_ang": 2.673, "bond_order": 0.15, "charge": -1.01, "hydrogen_bonds_accepted": 1, "angle_from_the_leaving_atom": 80}, {"atoms": "Ga2–O12", "group": "OH₂", "length_ang": 1.96, "bond_order": 0.47, "charge": -0.71, "hydrogen_bonds_accepted": 0, "angle_from_the_leaving_atom": 116}]}, {"point": "intermediate 1", "what": "an intermediate with the bond whole, and a new group other than water on the metal", "molecules": "GaH₉P₂O₇ + 6 H₂O", "free_energy_at_25_C_kJ_per_mol": {"ωB97M-V": -38.1, "PBE0-D3(BJ)": -36.1, "r²SCAN-D4": -43.2, "LC-ωPBE-D3(BJ)": -33.2, "ωB97M-V in C-PCM": -42.1}, "energy_without_thermal_terms_by_ωB97M-V_kJ_per_mol": -118.5, "centre": "Ga2", "centre's_charge": 1.07, "centre's_neighbours": [{"atoms": "Ga2–P5", "group": "PH₂, which leaves", "length_ang": 2.328, "bond_order": 0.97, "charge": -0.2}, {"atoms": "Ga2–O1", "group": "OH₂", "length_ang": 1.959, "bond_order": 0.46, "charge": -0.71, "hydrogen_bonds_accepted": 0, "angle_from_the_leaving_atom": 122}, {"atoms": "Ga2–O3", "group": "OH₂", "length_ang": 2.149, "bond_order": 0.33, "charge": -0.72, "hydrogen_bonds_accepted": 0, "angle_from_the_leaving_atom": 95}, {"atoms": "Ga2–O10", "group": "O(P)", "length_ang": 1.882, "bond_order": 0.57, "charge": -0.98, "hydrogen_bonds_accepted": 0, "angle_from_the_leaving_atom": 123}, {"atoms": "Ga2–O11", "group": "OH₂", "length_ang": 2.121, "bond_order": 0.33, "charge": -0.7, "hydrogen_bonds_accepted": 0, "angle_from_the_leaving_atom": 97}], "imaginary_modes_counted_as_real_per_cm": ["31i"]}, {"point": "saddle 2", "what": "Between the two ends of its descents, H35 moves from O15 to P5.", "unstable_mode_per_cm": "1125i", "that_mode_mostly_changes": ["O15–H35", "P5–H35"], "free_energy_at_25_C_kJ_per_mol": {"ωB97M-V": 30.9, "PBE0-D3(BJ)": 19.7, "r²SCAN-D4": 9.4, "LC-ωPBE-D3(BJ)": 18.7, "ωB97M-V in C-PCM": 32.0}, "energy_without_thermal_terms_by_ωB97M-V_kJ_per_mol": -42.9, "centre": "Ga2", "centre's_charge": 1.12, "centre's_neighbours": [{"atoms": "Ga2–P5", "group": "PH₃, which leaves", "length_ang": 2.37, "bond_order": 0.77, "charge": 0.03}, {"atoms": "Ga2–O1", "group": "OH₂", "length_ang": 2.082, "bond_order": 0.35, "charge": -0.72, "hydrogen_bonds_accepted": 0, "angle_from_the_leaving_atom": 96}, {"atoms": "Ga2–O3", "group": "OH", "length_ang": 1.856, "bond_order": 0.66, "charge": -0.88, "hydrogen_bonds_accepted": 1, "angle_from_the_leaving_atom": 123}, {"atoms": "Ga2–O4", "group": "OH₂", "length_ang": 2.129, "bond_order": 0.33, "charge": -0.71, "hydrogen_bonds_accepted": 0, "angle_from_the_leaving_atom": 93}, {"atoms": "Ga2–O6", "group": "O(P)", "length_ang": 1.899, "bond_order": 0.55, "charge": -0.98, "hydrogen_bonds_accepted": 0, "angle_from_the_leaving_atom": 115}], "other_changing_bonds": [{"atoms": "P5–H35", "length_ang": 1.643, "bond_order": 0.6}, {"atoms": "O15–H35", "length_ang": 1.314, "bond_order": 0.34}]}, {"point": "intermediate 2", "what": "an intermediate with the bond whole, and a new group other than water on the metal", "molecules": "GaH₁₁P₂O₈ + 5 H₂O", "free_energy_at_25_C_kJ_per_mol": {"ωB97M-V": -23.8, "PBE0-D3(BJ)": -13.8, "r²SCAN-D4": -30.7, "LC-ωPBE-D3(BJ)": -25.4, "ωB97M-V in C-PCM": -29.5}, "energy_without_thermal_terms_by_ωB97M-V_kJ_per_mol": -102.9, "centre": "Ga2", "centre's_charge": 1.16, "centre's_neighbours": [{"atoms": "Ga2–P5", "group": "PH₃, which leaves", "length_ang": 2.591, "bond_order": 0.5, "charge": 0.26}, {"atoms": "Ga2–O1", "group": "OH₂", "length_ang": 2.042, "bond_order": 0.38, "charge": -0.71, "hydrogen_bonds_accepted": 0, "angle_from_the_leaving_atom": 176}, {"atoms": "Ga2–O3", "group": "OH", "length_ang": 1.901, "bond_order": 0.58, "charge": -0.9, "hydrogen_bonds_accepted": 1, "angle_from_the_leaving_atom": 95}, {"atoms": "Ga2–O4", "group": "OH₂", "length_ang": 2.037, "bond_order": 0.38, "charge": -0.71, "hydrogen_bonds_accepted": 0, "angle_from_the_leaving_atom": 90}, {"atoms": "Ga2–O8", "group": "O(P)", "length_ang": 1.945, "bond_order": 0.49, "charge": -0.99, "hydrogen_bonds_accepted": 0, "angle_from_the_leaving_atom": 84}, {"atoms": "Ga2–O14", "group": "OH₂", "length_ang": 2.081, "bond_order": 0.36, "charge": -0.72, "hydrogen_bonds_accepted": 0, "angle_from_the_leaving_atom": 87}]}, {"point": "saddle 3", "what": "Between the two ends of its descents, Ga2–P5 breaks.", "unstable_mode_per_cm": "67i", "that_mode_mostly_changes": ["Ga2–P5"], "free_energy_at_25_C_kJ_per_mol": {"ωB97M-V": -27.0, "PBE0-D3(BJ)": -11.6, "r²SCAN-D4": -28.8, "LC-ωPBE-D3(BJ)": -22.2, "ωB97M-V in C-PCM": -27.4}, "energy_without_thermal_terms_by_ωB97M-V_kJ_per_mol": -101.4, "note": "By ωB97M-V, with the thermal terms, it lies under a neighbouring minimum, and so is no barrier from that side.", "centre": "Ga2", "centre's_charge": 1.26, "centre's_neighbours": [{"atoms": "Ga2–P5", "group": "PH₃, which leaves", "length_ang": 3.073, "bond_order": 0.23, "charge": 0.14}, {"atoms": "Ga2–O1", "group": "OH₂", "length_ang": 1.99, "bond_order": 0.41, "charge": -0.71, "hydrogen_bonds_accepted": 0, "angle_from_the_leaving_atom": 171}, {"atoms": "Ga2–O3", "group": "OH", "length_ang": 1.85, "bond_order": 0.68, "charge": -0.94, "hydrogen_bonds_accepted": 0, "angle_from_the_leaving_atom": 87}, {"atoms": "Ga2–O4", "group": "OH₂", "length_ang": 2.03, "bond_order": 0.38, "charge": -0.7, "hydrogen_bonds_accepted": 0, "angle_from_the_leaving_atom": 91}, {"atoms": "Ga2–O8", "group": "O(P)", "length_ang": 1.89, "bond_order": 0.53, "charge": -0.98, "hydrogen_bonds_accepted": 0, "angle_from_the_leaving_atom": 72}, {"atoms": "Ga2–O14", "group": "OH₂", "length_ang": 2.077, "bond_order": 0.36, "charge": -0.71, "hydrogen_bonds_accepted": 0, "angle_from_the_leaving_atom": 83}]}, {"point": "the products' complex", "molecules": "GaH₁₀PO₉ + H₃P + 4 H₂O", "free_energy_at_25_C_kJ_per_mol": {"ωB97M-V": -43.9, "PBE0-D3(BJ)": -24.7, "r²SCAN-D4": -47.1, "LC-ωPBE-D3(BJ)": -38.5, "ωB97M-V in C-PCM": -42.6}, "energy_without_thermal_terms_by_ωB97M-V_kJ_per_mol": -118.2, "centre": "Ga2", "centre's_charge": 1.29, "centre's_neighbours": [{"atoms": "Ga2–P5", "group": "PH₃, which leaves", "length_ang": 4.308, "bond_order": 0, "charge": 0.06}, {"atoms": "Ga2–O1", "group": "OH₂", "length_ang": 2.028, "bond_order": 0.39, "charge": -0.71, "hydrogen_bonds_accepted": 0}, {"atoms": "Ga2–O3", "group": "OH", "length_ang": 1.915, "bond_order": 0.55, "charge": -0.86, "hydrogen_bonds_accepted": 2}, {"atoms": "Ga2–O4", "group": "OH₂", "length_ang": 2.07, "bond_order": 0.36, "charge": -0.7, "hydrogen_bonds_accepted": 0}, {"atoms": "Ga2–O8", "group": "O(P)", "length_ang": 1.922, "bond_order": 0.52, "charge": -0.98, "hydrogen_bonds_accepted": 0}, {"atoms": "Ga2–O12", "group": "OH₂", "length_ang": 2.06, "bond_order": 0.36, "charge": -0.7, "hydrogen_bonds_accepted": 0}, {"atoms": "Ga2–O16", "group": "OH₂", "length_ang": 2.048, "bond_order": 0.37, "charge": -0.69, "hydrogen_bonds_accepted": 0}]}], "barrier": {"at_25_C_kJ_per_mol": {"ωB97M-V": 69.0, "PBE0-D3(BJ)": 55.8, "r²SCAN-D4": 52.6, "LC-ωPBE-D3(BJ)": 51.9, "ωB97M-V in C-PCM": 74.1}, "range_over_the_methods_kJ_per_mol": 22.2, "that_range_as_percent_of_ωB97M-V's_barrier": 32, "by_ωB97M-V_it_runs": "from intermediate 1 to saddle 2", "its_parts_by_ωB97M-V_kJ_per_mol": {"energy_in_a_vacuum": 114.9, "the_continuum": -39.3, "zero_point_energy": -11.7, "thermal_enthalpy": -2.8, "minus_T_times_entropy": 7.9}, "the_same_rise_by_the_structures'_B3LYP-D4_kJ_per_mol": 62.2}, "rates": [{"celsius": 25, "barrier_by_ωB97M-V_kJ_per_mol": 69.0, "log10_of_the_rate_per_second_with_1_mol_per_L_of_etchant": {"ωB97M-V": 0.7, "PBE0-D3(BJ)": 3.0, "r²SCAN-D4": 3.6, "LC-ωPBE-D3(BJ)": 3.7, "ωB97M-V in C-PCM": -0.2}}, {"celsius": 80, "barrier_by_ωB97M-V_kJ_per_mol": 70.1, "log10_of_the_rate_per_second_with_1_mol_per_L_of_etchant": {"ωB97M-V": 2.5, "PBE0-D3(BJ)": 4.4, "r²SCAN-D4": 4.9, "LC-ωPBE-D3(BJ)": 5.0, "ωB97M-V in C-PCM": 1.7}}, {"celsius": 160, "barrier_by_ωB97M-V_kJ_per_mol": 71.8, "log10_of_the_rate_per_second_with_1_mol_per_L_of_etchant": {"ωB97M-V": 4.3, "PBE0-D3(BJ)": 5.9, "r²SCAN-D4": 6.3, "LC-ωPBE-D3(BJ)": 6.4, "ωB97M-V in C-PCM": 3.7}}], "net_reaction": {"about": "That bond's reaction with the neutral reagent, between separate molecules in the continuum with no explicit water, each at 1 mol/L but for water, which is pure. Against eight measured equilibria, ωB97M-V's net reactions are 28 kJ/mol (109%) too favourable for the four in which HF replaces a borate's OH, and 6 (47%) off on average for the rest.", "smiles": "O=P(O)(O)O + [OH][Ga]([OH])(<-[OH2])[PH2] >> O=P(O)(O)[O][Ga]([OH])([OH])<-[OH2] + P", "free_energy_at_25_C_kJ_per_mol": {"ωB97M-V": -54.9, "PBE0-D3(BJ)": -47.9, "r²SCAN-D4": -54.7, "LC-ωPBE-D3(BJ)": -55.5, "CCSD(T)": -52.4, "ωB97M-V in C-PCM": -61.3}, "energy_without_thermal_terms_by_ωB97M-V_kJ_per_mol": -61.0}, "other_saddles_or_held_points": {"about": "These are the structures' own B3LYP-D4 energies, with no thermal terms, above the reactants' complex. None is on the paths above.", "list": [{"between": ["intermediate 2", "an intermediate with the bond whole, and no new group other than water on the metal"], "is_a_saddle": true, "energy_kJ_per_mol": 39.0, "changing_bonds_ang": ["Ga–O 2.63", "O–H 1.03", "O–H 1.50"]}, {"between": ["the reactants' complex", "an intermediate with the bond whole, and no new group other than water on the metal"], "is_a_saddle": true, "energy_kJ_per_mol": 70.3, "changing_bonds_ang": ["P–H 1.62", "O–H 1.33"]}]}, "starts_in_the_search": 9371, "series": ["Ga(OH)₂(H₂O) bound to an element of group V, in which what changes is the group that leaves", "M(OH)₂(H₂O)–PH₂, in which what changes is the element M", "Ga(OH)₂(H₂O)–PH₂ with each etchant"], "structures_ang": {"the separate cluster": ["O -1.151 -0.376 1.801", "Ga -0.416 0.372 0.276", "O -0.012 2.095 0.812", "O 1.518 -0.405 0.326", "P -1.247 -0.120 -1.848", "H -1.547 -1.241 1.620", "H 0.282 2.644 0.070", "H 1.588 -1.322 0.006", "H 1.930 -0.399 1.209", "H -0.044 0.250 -2.509", "H -0.902 -1.498 -1.764"], "the reactants' complex": ["O -0.073 -0.858 -1.744", "Ga -1.835 -1.235 -1.035", "O -2.556 0.475 -1.075", "O -1.503 -1.558 0.859", "P -2.813 -3.057 -2.093", "O 0.885 3.831 -0.468", "P 0.367 2.333 -0.371", "O 0.689 1.567 -1.635", "O -1.207 2.497 -0.231", "O 0.947 1.763 0.905", "O 2.732 -0.225 1.020", "O 1.409 -1.436 3.178", "O 1.912 -2.182 -0.640", "O 0.059 5.175 -2.600", "O -0.672 0.345 2.447", "O 0.371 -3.283 1.397", "H 0.681 -1.410 -1.371", "H -3.501 0.499 -0.862", "H -1.244 -0.771 1.436", "H -0.100 0.959 1.903", "H -3.835 -3.187 -1.112", "H -1.941 -3.984 -1.458", "H 0.567 4.329 -1.278", "H 0.230 0.125 -1.703", "H -1.752 1.694 -0.549", "H 3.631 0.135 1.000", "H 2.119 0.556 0.924", "H 2.019 -1.041 2.516", "H 0.636 -0.835 3.144", "H 2.331 -1.473 -0.082", "H 0.963 -3.102 0.634", "H 0.123 4.621 -3.395", "H -0.884 5.394 -2.531", "H -1.321 0.901 2.903", "H 2.610 -2.530 -1.216", "H 0.773 -2.749 2.127", "H -0.819 -2.285 1.055"], "saddle 1": ["O 0.987 -0.055 0.658", "Ga -0.873 -0.120 0.609", "O -2.748 -1.403 -2.257", "O -1.200 1.631 1.514", "P -2.310 -1.609 1.660", "O 1.990 -2.080 -0.936", "P 0.744 -2.510 -1.639", "O 0.778 -1.770 -3.079", "O -0.572 -2.263 -0.959", "O 0.761 -4.077 -1.992", "O 1.942 2.035 -0.651", "O -1.489 0.620 -1.099", "O 1.843 0.069 3.202", "O 0.470 1.088 -2.748", "O -0.004 3.663 0.314", "O -0.321 1.489 4.000", "H 1.665 1.245 -0.098", "H -2.015 -1.912 -1.825", "H -0.894 1.638 2.471", "H -0.774 2.422 1.061", "H -1.280 -2.526 1.995", "H -2.274 -0.939 2.915", "H 1.405 -0.803 0.171", "H 0.006 -1.961 -3.640", "H -0.737 0.835 -1.750", "H 1.593 -4.390 -2.387", "H 2.897 2.145 -0.527", "H -3.557 -1.678 -1.800", "H -2.078 -0.038 -1.575", "H 1.560 -0.030 2.250", "H 1.865 -0.833 3.556", "H 1.151 1.441 -2.128", "H 0.744 0.171 -2.944", "H 0.765 3.192 -0.095", "H -0.524 4.003 -0.430", "H -0.026 2.334 4.371", "H 0.510 0.976 3.814"], "intermediate 1": ["O -1.275 -1.494 0.535", "Ga -0.913 -0.878 -1.289", "O 1.032 -1.779 -1.138", "O 0.811 -2.853 1.411", "P -1.574 -2.100 -3.157", "O 1.705 2.572 -1.531", "P 1.100 1.454 -0.562", "O 2.171 0.423 -0.240", "O 0.534 2.202 0.629", "O -0.037 0.785 -1.396", "O -2.676 0.288 -1.121", "O -2.070 0.192 2.342", "O 2.615 1.513 -3.815", "O -2.148 2.298 0.546", "O 2.290 -0.777 2.208", "O 0.420 1.092 3.067", "H -1.602 -0.822 1.228", "H 1.614 -1.027 -0.818", "H 1.398 -2.154 1.820", "H 1.070 -2.441 -0.416", "H -2.925 -2.249 -2.741", "H -1.152 -3.348 -2.625", "H 2.069 2.192 -2.381", "H 0.805 -3.615 2.010", "H 2.320 -0.340 1.319", "H -3.447 -0.193 -0.780", "H -2.548 1.082 -0.525", "H -1.219 0.468 2.761", "H -2.317 0.982 1.814", "H 1.978 0.841 -4.108", "H 3.439 1.019 -3.674", "H -1.154 2.378 0.555", "H -2.506 3.193 0.454", "H -0.556 -2.048 0.959", "H 1.687 -0.185 2.710", "H 0.554 1.763 3.753", "H 0.507 1.565 2.194"], "saddle 2": ["O -1.084 1.372 -0.642", "Ga 0.440 0.172 -1.400", "O -0.308 0.333 -3.091", "O 2.217 -0.700 -2.184", "P 0.025 -1.680 0.020", "O 1.628 1.475 -0.696", "P 1.787 1.877 0.804", "O 2.683 3.217 0.774", "O 0.430 2.183 1.407", "O 2.632 0.869 1.558", "O -3.417 0.060 -0.532", "O -2.637 -1.049 -2.863", "O -0.796 0.574 3.246", "O -3.002 -0.675 2.108", "O 1.191 -1.085 2.657", "O 3.762 -0.986 -0.062", "H -1.970 0.943 -0.503", "H 0.254 -0.069 -3.769", "H 2.086 -1.572 -2.592", "H 2.870 -0.837 -1.429", "H 0.493 -2.838 -0.630", "H -1.360 -1.917 0.058", "H -3.236 -0.396 -1.399", "H 2.240 3.971 0.350", "H 1.818 -0.379 2.317", "H -1.799 -0.537 -3.030", "H -4.211 0.598 -0.673", "H -0.750 1.733 0.221", "H -3.212 -0.853 -3.617", "H -0.409 1.201 2.586", "H -1.584 0.175 2.806", "H -3.149 -0.482 1.153", "H -2.830 -1.628 2.144", "H 0.428 -0.542 3.025", "H 0.663 -1.476 1.520", "H 4.696 -0.764 -0.194", "H 3.408 -0.288 0.552"], "intermediate 2": ["O 0.163 -0.178 1.550", "Ga 1.104 -0.291 -0.258", "O 2.764 -0.472 0.650", "O 0.824 -2.308 -0.294", "P 2.123 -0.403 -2.638", "O -0.722 2.252 -1.876", "P -1.518 0.992 -1.604", "O -0.584 -0.185 -1.219", "O -2.256 0.518 -2.966", "O -2.654 1.149 -0.608", "O -2.246 3.007 1.323", "O 0.285 2.458 2.056", "O -2.452 -0.691 1.285", "O 1.335 1.775 -0.360", "O -1.677 -3.057 0.176", "O 2.894 -3.030 1.297", "H 0.217 0.743 1.916", "H 3.499 -0.079 0.158", "H 1.449 -2.770 0.321", "H -0.107 -2.624 -0.093", "H 1.681 -1.485 -3.424", "H 1.785 0.672 -3.484", "H -2.063 -2.261 0.620", "H 1.126 2.180 0.517", "H -2.410 2.360 0.586", "H -1.642 0.398 -3.709", "H 3.512 -0.476 -2.869", "H -0.644 2.752 1.842", "H 0.564 2.944 2.845", "H -2.641 0.002 0.588", "H -3.080 -0.547 2.008", "H 0.612 2.113 -0.978", "H -2.364 3.882 0.923", "H -0.811 -0.390 1.512", "H -1.767 -3.778 0.817", "H 2.999 -2.045 1.148", "H 2.700 -3.128 2.241"], "saddle 3": ["O 0.874 0.240 1.861", "Ga 1.546 -0.338 0.079", "O 3.365 -0.457 0.394", "O 1.356 -2.307 0.537", "P 2.170 -1.031 -2.850", "O -0.841 1.815 -1.300", "P -1.268 0.362 -1.258", "O -0.089 -0.561 -0.844", "O -1.587 -0.016 -2.795", "O -2.489 0.049 -0.417", "O -1.211 3.384 0.887", "O 1.264 2.873 1.810", "O -2.931 -2.674 -0.429", "O 1.681 1.617 -0.610", "O -0.980 -2.910 1.513", "O -1.695 -0.285 2.128", "H -0.107 0.076 2.004", "H 3.835 0.282 -0.020", "H 2.031 -2.633 1.154", "H 0.449 -2.572 0.913", "H 1.403 -2.122 -3.327", "H 1.570 -0.053 -3.680", "H -1.631 -2.976 0.772", "H 1.812 2.225 0.151", "H -1.415 4.278 0.577", "H -1.922 -0.921 -2.912", "H 3.299 -1.262 -3.676", "H 0.360 3.205 1.559", "H 1.610 3.468 2.492", "H -2.835 -1.689 -0.461", "H -2.712 -2.972 -1.325", "H 0.765 1.843 -0.958", "H -1.140 2.831 0.066", "H 1.025 1.214 2.012", "H -1.238 -2.067 1.946", "H -2.092 -0.106 1.231", "H -2.233 0.190 2.778"], "the products' complex": ["O -0.206 -1.737 0.368", "Ga 0.755 0.048 0.438", "O 2.114 -0.832 1.461", "O -0.220 0.656 2.160", "P -0.683 -0.665 -3.559", "O -1.920 2.232 0.971", "P -1.920 1.617 -0.424", "O -0.615 0.818 -0.668", "O -1.840 2.896 -1.417", "O -3.138 0.800 -0.778", "O 0.801 -2.819 2.661", "O 1.769 1.837 0.557", "O -2.778 -1.768 -0.203", "O 0.227 3.847 1.256", "O 3.410 -2.230 -0.407", "O 1.756 -0.328 -1.309", "H -1.191 -1.740 0.162", "H 2.670 -0.194 1.930", "H -0.971 1.267 1.879", "H -0.620 -0.085 2.644", "H -0.904 -1.179 -4.863", "H -1.804 -1.291 -2.963", "H -1.918 2.655 -2.355", "H -0.635 3.354 1.208", "H 1.404 -2.069 2.405", "H 3.062 -3.134 -0.433", "H -1.316 0.583 -3.786", "H 1.211 2.634 0.830", "H 2.188 2.075 -0.286", "H -2.906 -2.277 -1.018", "H -2.967 -0.818 -0.454", "H 0.338 4.085 2.189", "H 0.353 -2.523 3.467", "H -0.055 -2.268 1.188", "H 3.023 -1.823 0.418", "H 2.372 -1.104 -1.205", "H 1.153 -0.518 -2.062"]}, "run_times": ["search by a learned potential (OrbMol-v2) plus a model of solvation (37 atoms): 1,180 s on 32 vCPUs (AMD EPYC).", "convergence of saddles, with the descents to their ends, by B3LYP-D4 in C-PCM water, in PySCF, 9 runs (37 atoms): 948 to 1,953 s each on 16 vCPUs (AMD EPYC, Intel Xeon).", "relaxation of the lowest candidates by B3LYP-D4 in C-PCM water, in PySCF, 7 runs (37 atoms): 540 to 1,607 s each on 16 vCPUs (AMD EPYC, Intel Xeon).", "search by a learned potential (OrbMol-v2) plus a model of solvation, 7 runs (11 to 37 atoms): 83 to 2,384 s each on 16 vCPUs (AMD EPYC).", "vibrations by B3LYP-D4 in C-PCM water, in PySCF, 22 runs (37 atoms): 851 to 2,099 s each on 32 vCPUs (AMD EPYC, Intel Xeon).", "def2-TZVPD single points in PySCF, in four functionals in SMD water, and in ωB97M-V also in C-PCM and a vacuum, 13 runs (37 atoms): 1,504 to 2,734 s each on 8 vCPUs (AMD EPYC, Intel Xeon).", "relaxation of the lowest candidates by B3LYP-D4 in C-PCM water, in PySCF, 3 runs (4 to 11 atoms): 14 to 141 s each on 4 vCPUs (AMD EPYC).", "vibrations by B3LYP-D4 in C-PCM water, in PySCF, 3 runs (4 to 11 atoms): 8 to 197 s each on 4 vCPUs (AMD EPYC).", "relaxation of the lowest candidates by B3LYP-D4 in C-PCM water, in PySCF, 3 runs (15 to 26 atoms): 303 to 778 s each on 8 vCPUs (AMD EPYC).", "vibrations by B3LYP-D4 in C-PCM water, in PySCF, 3 runs (15 to 26 atoms): 239 to 778 s each on 16 vCPUs (AMD EPYC, Intel Xeon).", "def2-TZVPD single points in PySCF, in four functionals in SMD water, and in ωB97M-V also in C-PCM and a vacuum, 6 runs (4 to 26 atoms): 18 to 909 s each on 4 vCPUs (AMD EPYC, Intel Xeon).", "search by a learned potential (OrbMol-v2) plus a model of solvation, 2 runs (4 to 8 atoms): 14 to 161 s each on 4 vCPUs (AMD EPYC)."]}